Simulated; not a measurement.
{"formula": "MoNiPt2", "space_group": "Pmmm", "property": "plasma frequency and Fermi velocity", "method": {"name": "r²SCAN", "program": "The DFT code and BoltzTraP2 26.3.1", "known_error": "In our tests on 28 metals, its plasma frequencies missed the measured ones by 13% in the median and were mostly too high, most of all in the magnets Fe and FeSn, at 1.7 and 2.6 times the measured."}, "notes": ["BoltzTraP2 interpolated the bands from 570 irreducible k-points. The sums over the Fermi surface are at 300 K, without spin–orbit coupling. The plasma frequency is Drude's, unscreened. All electrons are taken to have one mean free path λ, which isn't calculated. Correlations that make electrons heavier are left out."], "values": {"plasma_frequency_eV": 6.09, "rms_fermi_velocity_1e5_m_per_s": 5.25, "resistivity_times_mean_free_path_1e-16_ohm_m2": 7.3, "lowest_plasma_frequency_eV": 4.98, "highest_plasma_frequency_eV": 7.3, "resistivity_times_mean_free_path_along_best_axis_1e-16_ohm_m2": 5.35, "resistivity_times_mean_free_path_along_worst_axis_1e-16_ohm_m2": 10.5}, "structure": {"cell": {"a": 2.728, "b": 3.862, "c": 5.345}, "sites": [["Mo", "1a", 0, 0, 0], ["Ni", "1c", 0, 0, 0.5], ["Pt", "2t", 0.5, 0.5, 0.2538]], "relaxed_in": "r²SCAN", "starting_structure": "a calculated one from the Alexandria database"}, "ground_state": {"method": "r²SCAN", "program": "dft", "energy_above_hull_meV_per_atom": 47, "magnetic_order": "none"}, "notes_on_the_results": {"notes": ["The plasma frequency is 7.30 eV along a, 5.77 along c and 4.98 along b, with a root mean square of 6.09. On their own k-mesh, these sums have 0.72 states per eV and atom at the Fermi level.", "The resistivity times λ is 5.35 × 10⁻¹⁶ Ω m² along a, 7.76 along c and 10.5 along b, with a harmonic mean of 7.30."]}, "run_times": {"this_property": ["r²SCAN single point with band energies, 3 runs (4 atoms, 700 k-points): from 16 s (bands at 230 k-points) to 22 s (bands at 570 k-points) on 4 vCPUs (Intel Xeon), summing to 55 s.", "BoltzTraP2, band interpolation and Boltzmann transport, 2 runs (4 atoms, 6 bands): 9 s (230 irreducible k-points) and 13 s (570 irreducible k-points) on 4 vCPUs (AMD EPYC).", "Together these used 5.1 vCPU-minutes."]}}